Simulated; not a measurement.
{"material": "amorphous SiO₂/largely crystalline HfO₂ with an oxide layer of 75% In and 25% Sr", "family": "dipole layers between amorphous silica and largely crystalline hafnia", "design": {"dopant": "In", "codopant": "Sr", "share": 25}, "added_cations_1e14_per_cm2": {"In": 5.44, "Sr": 1.81}, "method": "Learned potentials made this structure. NEP89 quenched the two films, and PET-MAD relaxed them, and then, with every mass set to 25 u, melted the middle of the stack at 5000 K, held it at 3200 K for 4.5 ps, cooled it to 1400 K in 9 ps and then to 100 K, and relaxed it. r²SCAN at 500 eV (PAW, Γ point, dipole correction) then relaxed it for up to 12 steps, towards 0.12 eV/Å. Atoms tagged 0 stayed where the potentials put them, and those tagged 2 moved as one body. The undoped stacks' and crystalline oxides' values were calculated beforehand in the DFT code, with the same PAW files. A threshold shift is the vacuum step of a blank, which is the same stack with a layer of HfO₂, less this stack's.", "check_against_measurements": "This method missed its check: for six elements, differences between mean shifts were 0.32 V off, where 0.25 was allowed and predicting no change gives 0.44. That supports a large change's direction, and not its size. The other quantities are unchecked. No measured shift was compared for In. Measured with Sr alone, in other stacks: the most negative of five caps of unknown dose (Kirsch et al., Applied Physics Letters, 2008), whose shifts were 0.25 to 0.6 V in size (Sivasubramani et al., VLSI Symposium 2007).", "limits": "There is no silicon channel, gate metal or fixed charge, and the layer was put at the interface by hand. The potentials have no explicit long-range electrostatics. PET-MAD's energies favour large dipoles more than r²SCAN's do, so it probably exaggerates differences between layers. The slab's free faces can set its gap. The melt's height is fixed by an assumed volume for each oxide, which the added thickness mostly repeats.", "note": "This is one small glass. Its step scatters from glass to glass by 0.6 to 1.2 V, depending on the layer, so only the mean of many is a prediction. A state's shares are as the DFT code divides it among the atoms, and another division would give other shares.", "zero_of_the_shifts": "The blank only adds HfO₂ to HfO₂, which should shift nothing, yet its vacuum step lies 0.26 ± 0.05 V from that of the stack with no layer, for an unknown cause. So the zero of these shifts is unsure by about that much, and those from the blank were mostly more negative than the measured ones.", "threshold_shift_of_all_cells_V": {"mean": -0.549, "standard_error": 0.076, "cells": 127, "mean_from_the_stack_with_no_layer": -0.278}, "r2SCAN": {"vacuum_step_hafnia_less_silica_eV": -1.121, "slab_gap_eV": 3.36, "highest_filled_state_shares": {"O": 0.96, "Si": 0.01, "Hf": 0.02, "In": 0.01, "Sr": 0.0}, "lowest_empty_state_shares": {"O": 0.54, "Si": 0.01, "Hf": 0.15, "In": 0.29, "Sr": 0.0}, "threshold_shift_V": 0.171, "largest_force_left_eV_per_angstrom": 0.087, "dopants": {"In": {"effective_coordination_number": 4.99, "oxygen_bond_angstrom": 2.133, "share_of_its_oxygens_on_Si": 0.29, "share_of_its_oxygens_on_Hf": 0.79}, "Sr": {"effective_coordination_number": 4.79, "oxygen_bond_angstrom": 2.539, "share_of_its_oxygens_on_Si": 0.7, "share_of_its_oxygens_on_Hf": 0.4}}, "Si_O_Si_bridges": 42, "oxygens_on_one_Si": 12, "O_O_bonds": 0}, "structure_from_the_learned_potentials": {"cell_angstrom": [10.5, 10.5, 29.0], "elements": "O O O O Si O O Si O O O Si O O Si O O Si O O O O O O O O O O Si O Si O Si O O Si O Si O O O O Si O Si O O Si O O Si Si Si O O Si O O O O O Si Si O Si Si O Si Si Si O O O O O O O O O O Hf Hf Hf Hf Hf O Hf O O Hf Hf O O O O O O O O Hf O O O Hf Hf O Hf O O Hf Hf O Hf O O Hf O O O O O O Hf O O Hf Hf Hf O O Hf Hf Hf O Hf O O O O O O O O O In Sr O Sr In In O O O In In O O O O O O O In", "tags": "0100001010110000100011001011011001110111011010101010100011111110001101102121212122212111221212222211221212211112222121111221121121112222111112211111111111111111111", "positions_angstrom": [[1.927, 1.31, 7.656], [7.266, 7.527, 13.535], [3.949, 4.829, 5.885], [0.362, 1.265, 5.535], [1.901, 1.433, 6.023], [4.692, 8.739, 5.401], [4.252, 3.543, 12.299], [2.369, 4.428, 6.015], [0.118, 10.072, 14.391], [0.579, 6.617, 7.459], [0.614, 5.961, 12.03], [4.94, 4.901, 11.73], [9.398, 4.539, 7.236], [5.057, 4.369, 8.086], [8.849, 8.543, 6.08], [2.846, 0.21, 5.509], [9.924, 0.914, 12.043], [0.757, 1.27, 8.772], [10.086, 7.746, 5.359], [2.122, 8.178, 5.88], [8.874, 1.521, 14.48], [0.41, 2.603, 17.899], [7.41, 8.107, 5.448], [7.438, 3.297, 8.461], [5.376, 6.959, 15.257], [5.612, 6.641, 6.694], [4.516, 7.809, 9.344], [1.885, 7.25, 10.18], [5.364, 5.053, 6.655], [10.131, 6.059, 14.481], [4.849, 2.197, 13.027], [6.166, 9.104, 7.519], [8.04, 3.655, 6.984], [0.851, 2.277, 10.084], [0.32, 5.069, 9.566], [8.311, 7.412, 9.074], [9.86, 1.13, 7.968], [9.473, 0.372, 13.564], [4.627, 1.004, 11.93], [0.811, 3.88, 13.934], [2.357, 2.89, 5.461], [7.401, 8.444, 9.833], [6.374, 6.324, 14.175], [6.804, 4.389, 6.174], [0.84, 0.993, 11.184], [1.598, 4.3, 7.47], [3.605, 8.872, 11.455], [5.981, 8.136, 6.211], [6.034, 9.43, 12.209], [1.528, 5.65, 5.26], [4.775, 10.009, 11.384], [9.491, 1.085, 6.381], [6.49, 4.576, 9.04], [8.904, 10.156, 5.929], [3.611, 9.394, 7.707], [0.962, 7.053, 5.941], [4.003, 1.672, 14.331], [9.664, 7.237, 10.018], [7.448, 5.938, 8.846], [0.707, 10.473, 9.854], [5.989, 4.453, 10.556], [6.935, 9.098, 13.525], [3.456, 7.475, 10.54], [8.875, 8.168, 7.655], [4.966, 9.235, 8.598], [0.256, 5.11, 7.974], [3.942, 6.077, 11.232], [10.434, 5.051, 13.219], [3.306, 9.262, 6.107], [0.494, 6.412, 10.489], [5.234, 10.292, 9.804], [8.444, 2.309, 6.161], [2.544, 6.729, 23.678], [2.476, 0.388, 20.048], [2.54, 1.48, 23.681], [7.986, 1.326, 18.397], [6.042, 9.169, 23.736], [4.367, 5.959, 18.182], [4.289, 1.519, 21.726], [1.447, 7.782, 17.511], [9.543, 5.358, 22.206], [4.292, 2.772, 23.311], [0.794, 8.021, 23.308], [9.054, 5.9, 16.112], [7.791, 8.022, 23.308], [7.201, 6.494, 17.499], [0.601, 1.256, 19.44], [9.627, 5.562, 20.133], [7.792, 1.522, 21.726], [0.793, 2.771, 23.309], [0.424, 4.215, 19.209], [2.543, 9.17, 23.74], [9.1, 3.771, 15.831], [0.794, 4.243, 21.92], [0.788, 1.52, 21.724], [2.543, 3.921, 23.738], [9.541, 6.726, 23.678], [7.79, 6.771, 21.724], [1.684, 1.781, 15.68], [0.408, 9.126, 16.322], [6.041, 6.728, 23.678], [9.543, 3.917, 23.732], [2.836, 8.258, 19.686], [2.545, 0.108, 22.211], [7.701, 2.543, 19.811], [6.042, 1.479, 23.681], [6.042, 5.358, 22.207], [9.405, 7.873, 16.276], [8.306, 9.85, 13.059], [7.789, 9.854, 19.297], [5.904, 4.588, 18.086], [7.792, 9.495, 21.92], [6.042, 0.108, 22.211], [9.543, 9.166, 23.732], [6.043, 3.92, 23.735], [3.872, 1.926, 19.682], [4.29, 6.769, 21.721], [5.576, 3.073, 19.436], [2.195, 2.966, 19.678], [9.221, 8.085, 19.386], [2.364, 9.47, 15.724], [4.292, 4.242, 21.921], [4.292, 8.02, 23.308], [6.206, 0.372, 20.142], [1.85, 5.673, 19.572], [7.793, 2.772, 23.309], [6.199, 8.199, 16.653], [7.91, 6.515, 19.537], [4.292, 9.493, 21.922], [6.55, 8.167, 19.646], [0.593, 3.425, 15.93], [4.664, 7.392, 19.62], [9.544, 0.108, 22.209], [0.796, 9.494, 21.922], [2.543, 5.357, 22.208], [7.792, 4.244, 21.919], [7.446, 9.563, 17.378], [0.118, 5.207, 17.375], [6.007, 5.715, 20.096], [9.547, 0.124, 20.15], [7.384, 5.333, 14.95], [9.543, 1.476, 23.681], [0.791, 6.769, 21.724], [4.672, 8.593, 17.793], [2.869, 9.674, 17.949], [7.047, 1.229, 16.176], [9.087, 4.423, 12.57], [8.033, 10.463, 10.484], [2.205, 0.422, 14.232], [8.046, 3.462, 13.982], [5.759, 5.481, 12.971], [6.372, 2.354, 13.512], [2.46, 4.278, 16.408], [3.624, 2.547, 16.23], [2.389, 5.973, 17.484], [9.713, 2.831, 20.116], [7.793, 4.332, 18.753], [5.521, 3.33, 16.628], [1.994, 0.753, 12.226], [0.704, 10.282, 17.95], [3.835, 1.128, 17.82], [6.365, 9.554, 14.96], [0.779, 7.595, 19.69]]}, "structure_after_r2SCAN": {"cell_angstrom": [10.5, 10.5, 29.0], "elements": "O O O O Si O O Si O O O Si O O Si O O Si O O O O O O O O O O Si O Si O Si O O Si O Si O O O O Si O Si O O Si O O Si Si Si O O Si O O O O O Si Si O Si Si O Si Si Si O O O O O O O O O O Hf Hf Hf Hf Hf O Hf O O Hf Hf O O O O O O O O Hf O O O Hf Hf O Hf O O Hf Hf O Hf O O Hf O O O O O O Hf O O Hf Hf Hf O O Hf Hf Hf O Hf O O O O O O O O O In Sr O Sr In In O O O In In O O O O O O O In", "tags": "0100001010110000100011001011011001110111011010101010100011111110001101102121212122212111221212222211221212211112222121111221121121112222111112211111111111111111111", "positions_angstrom": [[1.927, 1.31, 7.656], [7.115, 7.717, 13.245], [3.949, 4.829, 5.885], [0.362, 1.265, 5.535], [1.901, 1.433, 6.023], [4.692, 8.739, 5.401], [4.075, 3.695, 12.179], [2.369, 4.428, 6.015], [0.038, 10.476, 14.305], [0.579, 6.617, 7.459], [0.647, 6.148, 11.977], [4.848, 5.021, 11.671], [9.398, 4.539, 7.236], [5.057, 4.369, 8.086], [8.849, 8.543, 6.08], [2.846, 0.21, 5.509], [9.849, 1.203, 11.938], [0.757, 1.27, 8.772], [10.086, 7.746, 5.359], [2.122, 8.178, 5.88], [8.603, 1.746, 14.27], [0.394, 3.09, 17.692], [7.41, 8.107, 5.448], [7.438, 3.297, 8.461], [5.306, 7.272, 15.09], [5.612, 6.641, 6.694], [4.533, 7.84, 9.35], [1.862, 7.412, 10.1], [5.364, 5.053, 6.655], [10.29, 6.034, 14.486], [4.76, 2.385, 12.88], [6.166, 9.104, 7.519], [8.04, 3.655, 6.984], [0.855, 2.382, 9.979], [0.338, 5.148, 9.566], [8.27, 7.419, 9.06], [9.86, 1.13, 7.968], [9.359, 0.645, 13.427], [4.519, 1.177, 11.813], [0.664, 3.857, 13.626], [2.357, 2.89, 5.461], [7.336, 8.444, 9.797], [6.267, 6.571, 14.023], [6.804, 4.389, 6.174], [0.791, 1.192, 11.156], [1.598, 4.3, 7.47], [3.624, 9.009, 11.405], [5.981, 8.136, 6.211], [6.111, 9.747, 11.979], [1.528, 5.65, 5.26], [4.744, 10.198, 11.267], [9.491, 1.085, 6.381], [6.484, 4.59, 9.037], [8.904, 10.156, 5.929], [3.611, 9.394, 7.707], [0.962, 7.053, 5.941], [4.004, 1.899, 14.251], [9.637, 7.31, 9.985], [7.453, 5.936, 8.82], [0.661, 10.553, 9.908], [5.943, 4.544, 10.545], [6.947, 9.308, 13.292], [3.425, 7.603, 10.517], [8.875, 8.168, 7.655], [4.966, 9.235, 8.598], [0.256, 5.11, 7.974], [3.853, 6.196, 11.198], [10.407, 5.182, 13.067], [3.306, 9.262, 6.107], [0.499, 6.536, 10.424], [5.169, 10.413, 9.683], [8.444, 2.309, 6.161], [2.414, 7.347, 23.391], [2.382, 0.956, 19.769], [2.41, 2.097, 23.394], [7.812, 1.866, 18.097], [5.912, 9.787, 23.45], [4.266, 6.504, 17.889], [4.159, 2.137, 21.44], [1.175, 8.115, 17.283], [9.413, 5.976, 21.92], [4.163, 3.39, 23.024], [0.664, 8.639, 23.021], [8.966, 6.231, 15.97], [7.661, 8.64, 23.021], [7.12, 6.995, 17.253], [0.5, 1.753, 19.178], [9.544, 6.156, 19.853], [7.662, 2.14, 21.439], [0.663, 3.389, 23.022], [0.39, 4.721, 19.036], [2.413, 9.787, 23.453], [8.971, 4.025, 15.692], [0.664, 4.861, 21.633], [0.658, 2.138, 21.438], [2.413, 4.538, 23.451], [9.411, 7.344, 23.392], [7.66, 7.389, 21.437], [1.635, 2.222, 15.56], [0.22, 9.491, 16.185], [5.911, 7.346, 23.391], [9.413, 4.535, 23.445], [2.709, 8.823, 19.342], [2.415, 0.726, 21.925], [7.607, 3.11, 19.504], [5.912, 2.097, 23.394], [5.912, 5.976, 21.92], [9.244, 8.204, 15.852], [8.387, 9.949, 12.887], [7.644, 10.413, 19.021], [5.812, 5.152, 17.783], [7.662, 10.112, 21.634], [5.912, 0.726, 21.924], [9.413, 9.784, 23.445], [5.913, 4.538, 23.448], [3.841, 2.468, 19.398], [4.16, 7.387, 21.434], [5.487, 3.66, 19.147], [2.182, 3.534, 19.416], [9.077, 8.661, 19.072], [2.211, 9.83, 15.63], [4.162, 4.86, 21.634], [4.162, 8.638, 23.022], [6.036, 0.965, 19.851], [1.806, 6.216, 19.387], [7.663, 3.39, 23.022], [6.124, 8.636, 16.397], [7.798, 7.072, 19.282], [4.162, 10.11, 21.635], [6.408, 8.733, 19.37], [0.486, 3.868, 15.707], [4.537, 7.942, 19.333], [9.414, 0.725, 21.922], [0.666, 10.112, 21.635], [2.413, 5.975, 21.921], [7.662, 4.862, 21.632], [7.37, 10.029, 17.106], [0.013, 5.61, 17.214], [5.885, 6.284, 19.81], [9.38, 0.718, 19.87], [7.347, 5.662, 14.806], [9.413, 2.093, 23.394], [0.662, 7.386, 21.437], [4.589, 9.126, 17.49], [2.795, 10.25, 17.688], [6.765, 1.628, 15.928], [8.974, 4.78, 12.428], [8.154, 10.466, 10.296], [2.111, 0.8, 14.177], [7.956, 3.754, 13.821], [5.633, 5.582, 12.945], [6.283, 2.65, 13.292], [2.349, 4.812, 16.051], [3.528, 3.081, 15.977], [2.293, 6.43, 17.238], [9.598, 3.39, 19.845], [7.7, 4.905, 18.469], [5.401, 3.882, 16.346], [1.954, 0.956, 12.17], [0.565, 10.709, 17.778], [3.827, 1.642, 17.547], [6.341, 9.834, 14.683], [0.648, 8.128, 19.407]]}, "run_times": ["melt and quench of 2 cells with the learned potential PET-MAD, 64 runs (163 atoms): 2,027 to 4,912 s each on 4 vCPUs (AMD EPYC, Intel Xeon).", "r²SCAN relaxation, 127 runs (163 atoms): 136 to 1,043 s each on 16 vCPUs (AMD EPYC, Intel Xeon).", "HSE06 single point, 4 runs (163 atoms): 420 to 833 s each on 16 vCPUs (AMD EPYC, Intel Xeon)."]}